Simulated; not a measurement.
{"formula": "Bi2MoO6", "space_group": "P4_2/mnm", "property": "lattice thermal conductivity", "of": {"temperature_K": 300}, "method": {"name": "harmonic phonons by finite displacements in r²SCAN", "program": "Our DFT code for the forces and phonopy 4.13 for the interpolation, with our own scripts for the force constants and sums", "known_error": "In our tests of r²SCAN, 11 of 136 crystals with a measured structure had an imaginary mode, and in 7 crystals whose lowest mode was at 20i to 73i cm⁻¹, VASP's lay within 9 cm⁻¹ of it."}, "notes": ["The vibrations are calculated without spin–orbit coupling, which can shift them with such heavy atoms.", "The remaining notes are on the crystal's structure and ground state.", "With spin–orbit coupling a gap in r²SCAN is usually too narrow, so it needn't be nearer the real one than the gap without."], "caution": "Some of these results are doubtful; see the notes after them.", "values": {"conductivity_W_per_m_K": null}, "structure": {"cell": {"a": 5.029, "c": 10.301}, "sites": [["Bi", "4e", 0, 0, 0.3359], ["Mo", "2a", 0, 0, 0], ["O", "4f", 0.2757, 0.2757, 0], ["O", "8j", 0.3189, 0.3189, 0.3623]], "relaxed_in": "r²SCAN", "starting_structure": "a calculated one from the Alexandria database"}, "ground_state": {"method": "r²SCAN", "program": "our DFT code", "energy_above_hull_meV_per_atom": 152, "magnetic_order": "none"}, "notes_on_the_results": {"notes": ["No conductivity was calculated, since the Boltzmann equation needs every phonon to be real.", "There are imaginary modes at 6 of the 6 wavevectors that were calculated. The lowest calculated mode is 229i cm⁻¹ at R. It has 78% of its kinetic energy on O and 17% on Bi. O moves furthest. So the crystal would distort at 0 K, unless zero-point motion prevents it. Heat can make such a structure stable, which harmonic phonons can't show.", "The remaining notes are on the crystal's structure and ground state.", "The crystal lies 152 meV per atom above another structure of this formula, a measured one (COD 9011351) in space group Pca2_1.", "At its size, the gap in r²SCAN is typically 20 to 40% too narrow, by our tests, and can be under half the real one."]}, "run_times": {"this_property": ["Our DFT code, r²SCAN single point (18 atoms, 128 k-points): 28 s on 4 vCPUs (Intel Xeon).", "Our DFT code, r²SCAN single point, 41 runs: from 14 s (18 atoms, 128 k-points) to 87 s (36 atoms, 64 k-points) on 16 vCPUs, summing to 33 min.", "Our DFT code, r²SCAN DFPT permittivity and Born charges with their ground state (18 atoms, 100 k-points, further k-points of its own for the field's response): 65 s on 16 vCPUs (Intel Xeon).", "phonopy, phonon spectrum and thermal properties from given force constants (18 atoms): 5 s on 4 vCPUs (Intel Xeon).", "phonopy, phonon density of states from given force constants (18 atoms): 2 s on 4 vCPUs (Intel Xeon).", "Together these used 9.0 vCPU-hours."]}}